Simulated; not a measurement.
{"formula": "ZrNi15Zn4", "space_group": "P4/mmm", "property": "plasma frequency and Fermi velocity", "method": {"name": "r²SCAN", "program": "The DFT code and BoltzTraP2 26.3.1", "known_error": "In our tests on 28 metals, its plasma frequencies missed the measured ones by 13% in the median and were mostly too high, most of all in the magnets Fe and FeSn, at 1.7 and 2.6 times the measured."}, "notes": ["BoltzTraP2 interpolated the bands from 255 irreducible k-points. The sums over the Fermi surface are at 300 K, without spin–orbit coupling. The plasma frequency is Drude's, unscreened. All electrons are taken to have one mean free path λ, which isn't calculated. Correlations that make electrons heavier are left out.", "These are the figures of the magnetic order that is given, and can change much with that order.", "The remaining notes are on the crystal's structure and ground state.", "r²SCAN can give a metal moments that are too large, or that the real one lacks, and can choose the wrong order."], "caution": "The crystal's structure or ground state is in some doubt; see the notes after the results.", "structure": {"cell": {"a": 3.598, "c": 17.586}, "sites": [["Zr", "1a", 0, 0, 0], ["Ni", "1c", 0.5, 0.5, 0], ["Ni", "2e", 0, 0.5, 0.5], ["Ni", "2h", 0.5, 0.5, 0.2063], ["Ni", "2h", 0.5, 0.5, 0.4025], ["Ni", "4i", 0, 0.5, 0.1091], ["Ni", "4i", 0, 0.5, 0.3044], ["Zn", "2g", 0, 0, 0.2073], ["Zn", "2g", 0, 0, 0.4022]], "relaxed_in": "r²SCAN", "starting_structure": "a calculated one from the Alexandria database"}, "values": {"plasma_frequency_eV": 3.5, "rms_fermi_velocity_1e5_m_per_s": 2.95, "resistivity_times_mean_free_path_1e-16_ohm_m2": 14.6, "lowest_plasma_frequency_eV": 2.42, "highest_plasma_frequency_eV": 3.93, "resistivity_times_mean_free_path_along_best_axis_1e-16_ohm_m2": 11.2, "resistivity_times_mean_free_path_along_worst_axis_1e-16_ohm_m2": 37.3, "spin_polarisation_of_current_percent": 23}, "ground_state": {"method": "r²SCAN", "program": "dft", "energy_above_hull_meV_per_atom": 32, "magnetic_order": "ferromagnetic", "kind_of_order_is_decided_in_this_method": false}, "notes_on_the_results": {"notes": ["The plasma frequency is 3.93 eV in the ab plane and 2.42 along c, with a root mean square of 3.50.", "The resistivity times λ is 11.2 × 10⁻¹⁶ Ω m² in the ab plane and 37.3 along c, with a harmonic mean of 14.6.", "The mean plasma frequency is 2.75 eV for the majority spin and 2.17 eV for the minority spin, which add in squares. In these sums the two spins have 0.11 and 0.50 states per eV and atom, with root-mean-square velocities of 5.48 and 2.01 × 10⁵ m/s. With one relaxation time, the current's spin polarisation is 23%, in favour of the majority spin.", "The remaining notes are on the crystal's structure and ground state.", "The magnetic order is undecided, since the lowest states are too close to rank with confidence."]}, "run_times": {"this_property": ["r²SCAN single point with band energies, 8 runs (20 atoms, 968 k-points, spin-polarised): from 65 s (bands at 127 k-points) to 3.5 min (bands at 160 k-points) on 16 vCPUs, summing to 17 min.", "BoltzTraP2, band interpolation and Boltzmann transport, 3 runs (20 atoms, 35 bands): from 10 s (45 irreducible k-points) to 13 s (255 irreducible k-points) on 4 vCPUs (AMD EPYC), summing to 35 s.", "Together these used 4.5 vCPU-hours."]}}